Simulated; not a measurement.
{"formula": "Ga2Te3", "space_group": "I4_1md", "property": "refractive index and optical absorption", "method": {"name": "r²SCAN+rVV10 by independent particles, moved to HSE06's gap, without excitons, local fields, phonons or spin–orbit coupling", "program": "dft", "known_error": "In our tests on 54 crystals with direct gaps over 1.2 eV, it missed the refractive index measured below the gap by 3% on average, while Abbe numbers were about a quarter too high, and absorption near the edge was often only half the measured."}, "notes": ["If p, d or f levels of Te form a band edge, spin–orbit coupling mixes them, which can brighten a weak or forbidden transition, though not one that parity forbids, and can shrink the spread between polarisations.", "The onsets share the error of HSE06's gap. In our tests on 150 semiconductors to which it gave 1 to 4 eV, HSE06 missed the measured gap by 0.3 eV on average, and was up to about 1 eV too narrow in ionic ones.", "Coordinates of k are in the reciprocal axes of the conventional cell.", "The remaining notes are on the crystal's structure and ground state.", "The gap in r²SCAN+rVV10 is typically 20 to 30% too narrow, by our tests.", "With spin–orbit coupling a gap in r²SCAN+rVV10 is usually too narrow, so it needn't be nearer the real one than the gap without."], "caution": "Some of these results are doubtful; see the notes after them.", "values": {"refractive_index_at_long_wavelengths": 2.74, "electronic_permittivity": 7.48, "refractive_index_at_589_nm": 3.12, "refractive_index_at_589_nm_by_polarisation": {"across c": 3.17, "along c": 3.01}, "birefringence_at_long_wavelengths": 0.038, "birefringence_at_589_nm": 0.152, "abbe_number": null, "onset_of_direct_absorption_at_1_per_μm_eV": 2.08, "onset_above_band_gap_eV": 0.44, "onset_of_direct_absorption_at_10_per_μm_eV": 2.88, "direct_absorption_at_589_nm_per_μm": 1.2, "efficiency_of_an_ideal_solar_cell_0.5_μm_thick_by_direct_absorption_percent": 15.6}, "structure": {"cell": {"a": 7.691, "c": 11.708}, "sites": [["Ga", "8b", 0, 0.2319, 0], ["Te", "4a", 0, 0, 0.6173], ["Te", "8b", 0, 0.2449, 0.2236]], "relaxed_in": "r²SCAN+rVV10", "starting_structure": "a calculated one from the Alexandria database"}, "ground_state": {"method": "r²SCAN+rVV10", "program": "dft", "energy_above_hull_meV_per_atom": 32, "magnetic_order": "none"}, "notes_on_the_results": {"notes": ["Every transition is moved up by 0.44 eV, which makes the least direct gap 1.85 eV, as in HSE06. The band gap in HSE06 is 1.64 eV, and without phonons nothing is absorbed between the two.", "The transition across r²SCAN+rVV10's least direct gap, at a point near k = (0.05, 0.03, 0), is weak: its Kane energy 2|p|²/m is 0.02 eV, as a mean over polarisations (0.02 across c and 0.01 along c). The first transition at that point whose mean Kane energy is 1 eV or more lies 0.63 eV higher.", "Some polarisation reaches 1 per μm at 2.06 eV, and at 2.43 eV all of them do, a spread of 0.38 eV. By axis, it is first reached at 2.06 eV across c and 2.43 eV along c.", "Up to 9 eV, the mean ε₂, smoothed, has a peak of 13 at 5.2 eV.", "Light of 589 nm lies above the direct gap, so the index there is the real part of a complex one, which we haven't tested and which can change fast with the wavelength. The mean index rises by 0.3318 from 656 to 486 nm, for an Abbe number of 6.4, which doesn't count, since the crystal absorbs at or near those wavelengths.", "Sunlight (AM1.5G) offers 24.2 mA/cm² above the band gap of 1.64 eV, of which a film 500 nm thick on a mirror, with no reflection at its front, absorbs 12.7 by direct transitions. With only the radiative loss of a perfect absorber with that gap, a film's efficiency would be 15.6%.", "Spin–orbit coupling, which is left out, narrows the least direct gap by 0.27 eV, and may move the onsets by as much. The absorption at 589 nm could then be much stronger.", "The remaining notes are on the crystal's structure and ground state.", "The crystal lies 32 meV per atom above another structure of this formula, one from the Materials Project in space group Cc."]}, "run_times": {"this_property": ["HSE06 single point with band energies (10 atoms, 75 k-points, bands at 4 k-points): 83 s on 16 vCPUs (AMD EPYC).", "r²SCAN+rVV10 single point with independent-particle optics, 2 runs (10 atoms, 75 k-points): 48 s (1 k-point for the optics, 18 empty bands) and 5.8 min (60 empty bands) on 4 vCPUs (AMD EPYC).", "Together these used 49 vCPU-minutes."]}}